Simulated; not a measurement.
{"formula": "AlP", "space_group": "F-43m", "property": "band gap", "method": {"name": "HSE06, without phonons or spin–orbit coupling, but for the values that name the coupling", "program": "dft", "known_error": "In our tests on 150 semiconductors to which it gave 1 to 4 eV, HSE06 missed the measured gap by 0.3 eV on average, and was up to about 1 eV too narrow in ionic ones."}, "structure": {"cell": {"a": 5.479}, "sites": [["Al", "4a", 0, 0, 0], ["P", "4c", 0.25, 0.25, 0.25]], "relaxed_in": "r²SCAN", "starting_structure": "a measured one from the Crystallography Open Database"}, "values": {"band_gap_eV": 2.29, "gap_type": "indirect", "valence_top_at": "Γ", "conduction_bottom_at": "X", "least_direct_gap_eV": 4.15, "least_direct_gap_at": "Γ", "band_gap_with_spin_orbit_eV": 2.27}, "measured": ["The measured band gap is 2.5 eV, an indirect gap, at an unstated temperature, taken here to be of the form with space group F-43m (quoted by Ahmed et al., RSC Advances, 2026).", "A measured gap includes the effects of vibrations and of spin–orbit coupling, which usually narrow it, and an optical one is lower again by the exciton's binding. Where the gap is indirect, a value that isn't said to be direct or indirect may be the lowest direct gap.", "Measured: band gap 2.45 eV (300 K, indirect).", "Measured: band gap 2.5 eV.", "Measured: smallest direct gap 3.62 eV (zincblende, 298 K).", "Measured: smallest direct gap 3.62 eV (zincblende, 300 K, excitonic gap, photoluminescence).", "Measured: smallest direct gap 3.6 eV (298 K, at zone centre)."], "ground_state": {"method": "r²SCAN", "program": "dft", "energy_above_hull_meV_per_atom": 0, "band_gap_eV": 1.93, "magnetic_order": "none"}, "notes_on_the_results": {"notes": ["The gap with spin–orbit coupling is HSE06's, less the 0.02 eV that the coupling takes from the gap in r²SCAN on this structure."]}, "run_times": {"this_property": ["HSE06 single point with band energies (2 atoms, 6×6×6 k-mesh, bands at 2 k-points): 7 s on 16 vCPUs (AMD EPYC).", "r²SCAN+SOC single point with band energies (2 atoms, 6×6×6 k-mesh, with a search for the band edges): 10 s on 4 vCPUs (Intel Xeon).", "Together these used 2.5 vCPU-minutes.", "Of these, the runs added for a study of the band edges with spin–orbit coupling used 40 vCPU-seconds."]}}